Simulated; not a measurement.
{"formula": "Ba5Rh2", "space_group": "C2/c", "property": "electric field gradients and quadrupole couplings", "method": {"name": "r²SCAN", "program": "dft", "known_error": "In our tests on 74 crystals, 83 quadrupole couplings of various elements lay typically 10% from the measured ones, and within 25% four times in five, though small ones can be far off."}, "notes": ["The gradients are for atoms at rest. Vzz is the tensor's principal value of largest size. A coupling is the size of eQVzz/h, for the isotope's tabulated quadrupole moment Q (Stone, IAEA, INDC(NDS)-0833, 2021). A site's number counts its element's sites in the structure's order."], "caution": "Some of these results are doubtful; see the notes after them.", "structure": {"cell": {"a": 17.97, "b": 7.445, "c": 8.2, "beta": 93.37}, "sites": [["Ba", "4e", 0, 0.0484, 0.25], ["Ba", "8f", 0.0902, 0.406, 0.9065], ["Ba", "8f", 0.211, 0.0729, 0.3345], ["Rh", "8f", 0.1089, 0.2293, 0.5744]], "relaxed_in": "r²SCAN", "starting_structure": "a calculated one from the Open Quantum Materials Database"}, "values": {"sites": {"Ba1": {"Vzz_1e21_V_per_m2": -3.6, "asymmetry": 0.72, "Vzz_axis": "at 67° to its shortest bond (to Rh)", "isotope": "137Ba", "quadrupole_coupling_size_MHz": 20.6, "highest_NQR_line_MHz": 11.1}, "Ba2": {"Vzz_1e21_V_per_m2": -2.94, "asymmetry": 0.58, "Vzz_axis": "at 25° to its shortest bond (to Rh)", "isotope": "137Ba", "quadrupole_coupling_size_MHz": 16.8, "highest_NQR_line_MHz": 8.84}, "Ba3": {"Vzz_1e21_V_per_m2": -4.57, "asymmetry": 0.38, "Vzz_axis": "at 87° to its shortest bond (to Rh)", "isotope": "137Ba", "quadrupole_coupling_size_MHz": 26.1, "highest_NQR_line_MHz": 13.4}, "Rh": {"Vzz_1e21_V_per_m2": -4.58, "asymmetry": 0.53}}}, "ground_state": {"method": "r²SCAN", "program": "dft", "energy_above_hull_meV_per_atom": 44, "magnetic_order": "none"}, "notes_on_the_results": {"notes": ["At Rh, a coarser mesh of k-points may change the gradient by up to a quarter, or by 0.04 × 10²¹ V/m² where it is small."]}, "run_times": {"this_property": ["r²SCAN single point with electric field gradients, 2 runs (14 atoms): 15 s (162 k-points) and 34 s (384 k-points) on 16 vCPUs (AMD EPYC)."]}}